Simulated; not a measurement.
{"formula": "Hf3Co2Ir", "space_group": "Cmmm", "property": "electric field gradients and quadrupole couplings", "method": {"name": "r²SCAN", "program": "dft", "known_error": "These runs use the DFT code's usual PAW data, as the ground state did."}, "notes": ["The gradients are for atoms at rest. Vzz is the tensor's principal value of largest size. A coupling is the size of eQVzz/h, for the isotope's tabulated quadrupole moment Q (Stone, IAEA, INDC(NDS)-0833, 2021). A site's number counts its element's sites in the structure's order.", "Spin–orbit coupling is left out, which can move the gradients at and beside Hf and Ir. In our tests it moved some heavy elements' by next to nothing, and Bi's in Bi₂Se₃ by over half.", "The gradients are those of the magnetic state, whose order, uneven filling of the orbitals or slight distortion can give a site a gradient or an asymmetry that the structure's symmetry forbids. Where it makes a site's atoms differ, the largest is given. An NQR line leaves out the hyperfine field of that order, which would split it.", "The remaining notes are on the crystal's structure and ground state.", "r²SCAN can give a metal moments that are too large, or that the real one lacks, and can choose the wrong order."], "caution": "Some of these results are doubtful; see the notes after them.", "values": {"sites": {"Hf1": {"Vzz_1e21_V_per_m2": 10.4, "asymmetry": 0.49, "isotope": "177Hf", "quadrupole_coupling_size_MHz": 846, "highest_NQR_line_MHz": 177}, "Hf2": {"Vzz_1e21_V_per_m2": -4.74, "asymmetry": 0.94, "isotope": "177Hf", "quadrupole_coupling_size_MHz": 386, "highest_NQR_line_MHz": 74.9}, "Co": {"Vzz_1e21_V_per_m2": -0.78, "asymmetry": 0.17, "isotope": "59Co", "quadrupole_coupling_size_MHz": 7.97, "highest_NQR_line_MHz": 1.7}, "Ir": {"Vzz_1e21_V_per_m2": 17.0, "asymmetry": 0.2, "Vzz_axis": "along c", "isotope": "191Ir", "quadrupole_coupling_size_MHz": 336, "highest_NQR_line_MHz": 169}}}, "structure": {"cell": {"a": 4.524, "b": 13.581, "c": 3.226}, "sites": [["Hf", "2a", 0, 0, 0], ["Hf", "4i", 0, 0.3297, 0], ["Co", "4j", 0, 0.1657, 0.5], ["Ir", "2c", 0.5, 0, 0.5]], "relaxed_in": "r²SCAN", "starting_structure": "a calculated one from the Alexandria database"}, "ground_state": {"method": "r²SCAN", "program": "dft", "energy_above_hull_meV_per_atom": 0, "magnetic_order": "ferromagnetic"}, "notes_on_the_results": {"notes": ["By Löwdin's projections in the DFT code, Ir's d orbitals hold 7.95 electrons, and dxy + dx²−y² − (dxz + dyz)/2 − dz² is −0.04, with z along the axis of Vzz. These counts move charge from anions to cations, so they compare only between sites with like neighbours, and to about 0.03 electron. A positive imbalance makes Vzz more positive, but uneven p orbitals, which aren't counted, often outweigh it.", "The gradient at Ir is less sure than the known error says.", "At Hf1, Hf2 and Co, a coarser mesh of k-points may change the gradient by up to a quarter, or by 0.04 × 10²¹ V/m² where it is small.", "Where the asymmetry is near 1, Vzz's sign and axis say little."]}, "run_times": {"this_property": ["r²SCAN single point with electric field gradients (6 atoms, 3,888 k-points, spin-polarised): 3.8 min on 16 vCPUs (Intel Xeon).", "r²SCAN single point with electric field gradients on a coarser k-mesh as a check (6 atoms, 1,920 k-points, spin-polarised): 2.3 min on 16 vCPUs (Intel Xeon).", "r²SCAN single point (6 atoms, 864 k-points, spin-polarised): 72 s on 4 vCPUs (AMD EPYC).", "Together these used 1.7 vCPU-hours."]}}